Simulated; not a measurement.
{"film": "amorphous In–Ga–Zn oxide (In:Ga:Zn = 4:2:3)", "defect": "an oxygen vacancy", "series": "Oxygen vacancies in amorphous In–Ga–Zn oxide (In:Ga:Zn = 4:2:3), from site to site", "method": "Plane-wave PAW DFT in our DFT code, at the one k-point (¼, ¼, ¼) and at the film's own fixed lattice. r²SCAN found the structures, with the middle of a smooth cutoff at 330 eV in the searches and then at 540 eV. HSE06, DD-PBE0 and HISS are single points at those structures, at 510 eV. DD-PBE0 has 1/ε∞ = 0.267 of exact exchange, by the film's calculated ε∞, and HISS is a double range-separated hybrid. An even number of electrons was relaxed without spin, and then tested for a lower magnetic state in r²SCAN, but in the hybrids only at saddles with a narrow gap. \"HSE06, relaxed\" is no single point, but has each structure converged again in HSE06. At each charge DFT relaxed starting structures about the site, and for a full shell that stayed there a learned potential proposed more. The lowest form at the site was taken, which needn't be the lowest in the cell. Where hops were searched, it then settled, step by step, into any lower minimum that it reaches with its electrons kept, either over less than 0.2 eV or, if that minimum is no hop away, by a way no higher than its lowest hop. Values are for the settled form unless they say otherwise. A vacancy lies at that O site of the perfect film which is left over when all O are matched to those by the least movement, so it can move while trapped electrons stay on some of the same metals. An ionised one often settles at another site, and its main level then includes that move. Annealing, which wasn't done, would let an ionised one find lower sites and the glass close up further about it, and so raise its levels. A formation energy has the Fermi level at the conduction edge, counts O from ½O₂ and H from ½H₂ at rest, and has Kumagai and Oba's correction for a charge's images. A level (q/q′) is the Fermi level at which those charges tie. Levels are counted from the same method's conduction edge in the perfect cell, with its atoms at rest, so a negative one is in the gap and a positive one in the band. That edge is at Γ, from a 2×2×2 mesh. Electrons that spread over more than a quarter of the atoms are the band's, and give no value. Atoms' shares and charges, lengths and harmonic wavenumbers are r²SCAN's. A free energy adds the ideal gas and three modes for each atom that comes or goes, and no other change in the film's vibrations or edges. To see whether the glass itself had relaxed, each full shell's form was undone, with any missing O put back in the best of up to 25 holes. A form one hop away wasn't, and may include such a gain. It's the end of one of the lowest few hops, and others may end lower. In, Ga and Zn count as bonded to O within 2.65, 2.35 and 2.5 Å, and to H within 2.45, 2.2 and 2.25. A bond to O is broken or made if it passes that by 0.15 Å on both sides. Coordinates are in Å from the O, the vacant site, the H or the middle of two H.", "film's_making": "The film is modelled by 6 cubic, periodic and stoichiometric cells of 168 atoms, with no surface and no hydrogen of their own. A learned potential cooled each from a melt, at 10 K/ps from 1,900 to 700 K, at no pressure. 2 more of this film's cells were dropped for beginning to crystallise. r²SCAN relaxed the cells to zero pressure, though a cube keeps a shear stress of about 1 GPa, and aged them: it put a vacancy (neutral, and +2) or a proton at each O, or a hydride beside each metal atom, relaxed, undid that and relaxed again, and kept any form that was over 0.04 eV lower with no O–O or metal–metal bond. A wider search can still find lower ones. A sputtered or ALD film isn't made so, and its structure may differ.", "known_errors": "At 34 sites r²SCAN's search was repeated with twice the effort and another seed. Of their 60 forms, 49 kept their energy within 0.05 eV. Seven came out lower, by up to 0.4 eV (about 30% of r²SCAN's gap), and four higher, by up to 0.75. Forms in five compositions were relaxed again in cells eight times as large, in r²SCAN at the lower cutoff and with no new search. Some bare vacancies then gave their electrons to the band, and fell by 0.4 to 1.5 eV (30% of r²SCAN's gap or more), so the small cell can hold forms that a film wouldn't. They were all three neutral ones whose filled level lay within 0.3 eV of the conduction edge, three of 13 from there to 0.7, and seven of nine at +1 within 0.6, but none of 13 deeper forms. With electrons kept at the defect, 39 levels moved by 0.05 eV (root mean square; 4% of that gap), and 81 formation energies by 0.06, but 20 others, in which more than five atoms move over 0.5 Å, by 0.18 (15%). At the same structures, 16 r²SCAN levels differed in VASP by 0.04 eV, and 40 formation energies by 0.07 (root mean squares; 3 and 5% of the gap). From each method's conduction edge, 29 levels lay on average 0.57 eV higher in r²SCAN than in the RPA with G₀W₀'s edge, and 0.40 higher in HSE06 (19 and 14% of G₀W₀'s gap). DD-PBE0's and HISS's differed from the RPA's by 2 and 5% of it (root mean squares), though their gaps are 17% wider. Where the ionised vacancy barely stays at its site, how far it settles depends on the search. ", "lab_check": "We found no measured thermodynamic level or formation energy of this defect in an amorphous film, so those and their trends with composition are unchecked. In crystalline ZnO, each method makes the vacancy deep, with no stable +1 charge, as is observed. Its filled level's depth there was 32% (1.0 eV) less than its absorption peak's energy in HSE06, which misses our bar of 0.8 eV, and 9 to 11% less in DD-PBE0 and HISS. With no bar set, 53 neutral vacancies' filled levels in amorphous InGaZnO₄ were compared with the mean optical depths of states in two sorts of transistor, which were put down to vacancies only by comparison with DFT. On average HSE06's were 17 and 31% too shallow, DD-PBE0's 36 and 13% too deep, and HISS's within 15%. HSE06's gap of amorphous InGaZnO₄ is 21% under measured ones, and DD-PBE0's and HISS's are 8 to 9% over.", "cell": {"atoms": "In32 Ga16 Zn24 O96", "side_Å": 12.93, "film's_density_g/cm³": 6.04}, "site": "cell 2, site 107 (InGaZn2), an O that was chosen at random, apart from its cell's others", "that_O_in_the_perfect_film": {"its_metals_(and_how_many_O_each_has)": "Ga at 1.88 Å (4 O), Zn at 2.05 Å (4 O), Zn at 2.06 Å (5 O), In at 2.41 Å (5 O)", "Bader_charge_e": -1.31, "electron's_potential_energy_over_the_mean_at_O_eV": -0.72, "atoms_within_3.5_Å_xyz": "O 0.00 0.00 0.00; Ga 0.26 1.48 1.13; Zn 0.97 0.51 -1.74; Zn 1.63 -1.22 0.31; In -2.21 -0.94 -0.18; O -0.51 1.01 2.73; O -2.12 -0.37 -2.20; O 0.63 -1.77 2.44; O 2.69 -0.51 -1.42; O 2.05 1.93 1.31; O 0.84 2.48 -1.71; O -2.24 -1.08 1.93; O -0.55 3.07 0.65; Ga -0.76 -0.74 3.04; O 1.43 -2.86 -0.72; O 0.56 -0.16 -3.44"}, "cell's_gap_eV": {"r²SCAN": 1.25, "HSE06": 2.36, "DD-PBE0": 3.23, "HISS": 3.31, "HSE06, relaxed": 2.39}, "calculated_static_permittivity_in_the_correction": 13.1, "charges": [{"charge": "+2", "starting_structures": "26, of which 9 went to another place or bonding", "film's_change": {"furthest_move": "Zn by 1.57 Å", "move_over_0.5_Å": "3 Zn, 4 In, 1 Ga and 3 O", "bonds_broken": "4 In–O and 5 Zn–O", "bonds_made": "6 In–O, 2 Ga–O and 4 Zn–O"}, "atoms_within_3.5_Å_xyz": "Zn 0.99 0.76 -1.91; Zn 1.89 -1.33 0.35; O 0.65 -1.59 2.09; O 2.42 -0.31 -1.24; Ga -0.75 -0.62 2.73; O -0.31 1.13 2.87; O -2.34 -0.98 1.86; O 0.76 2.60 -1.63; Ga 0.49 2.53 1.96; O 2.13 2.05 1.38; O 0.35 -0.31 -3.28; O 1.50 -2.99 -0.59", "formation_energy_eV": {"r²SCAN": 3.98, "HSE06": 4.4, "DD-PBE0": 5.18, "HISS": 5.69, "HSE06, relaxed": 4.47}, "of_which_the_images'_correction_in_r²SCAN_eV": 0.4, "a_lower_form_one_hop_away": {"hop": "the vacancy moves", "barrier_in_r²SCAN_eV": 1.18, "formation_energy_eV": {"r²SCAN": 2.75, "HSE06": 2.85, "DD-PBE0": 3.62, "HISS": 3.86, "HSE06, relaxed": 2.91}}}, {"charge": "+1", "starting_structures": "3, of which 2 gave electrons to the conduction band", "trapped_electrons": {"of_the_highest_filled_level": "Ga with 3 O has 25% (and gains 0.50 e), Zn with 4 O has 9% (and gains 0.12 e), Zn with 3 O has 9% (and gains 0.13 e)", "closest_of_those_metals": "Zn–Zn at 2.85 Å, against 2.76 in the perfect film"}, "film's_change": {"furthest_move": "In by 0.54 Å", "move_over_0.5_Å": "1 In"}, "trapped_electrons'_Kohn–Sham_level_eV": {"r²SCAN": -1.03, "HSE06": -1.68, "DD-PBE0": -2.49, "HISS": -2.34, "HSE06, relaxed": -1.57}, "formation_energy_eV": {"r²SCAN": 4.8, "HSE06": 4.89, "DD-PBE0": 5.3, "HISS": 5.65, "HSE06, relaxed": 4.92}, "of_which_the_images'_correction_in_r²SCAN_eV": 0.11}, {"charge": "0", "starting_structures": "32, of which 1 gave electrons to the conduction band", "trapped_electrons": {"of_the_highest_filled_level": "Ga with 3 O has 17% (and gains 0.71 e), Zn with 3 O has 10% (and gains 0.27 e), Zn with 3 O has 10% (and gains 0.26 e)", "closest_of_those_metals": "Zn–Zn at 2.51 Å, against 2.76 in the perfect film"}, "film's_change": {"furthest_move": "In by 0.50 Å"}, "atoms_within_3.5_Å_xyz": "Ga 0.41 1.31 0.98; Zn 0.99 0.55 -1.56; Zn 1.63 -1.05 0.27; O -1.98 -0.32 -1.90; O -0.43 1.00 2.65; In -2.60 -1.25 -0.09; O -0.47 2.97 0.63; O 0.61 -1.77 2.47; O 2.76 -0.51 -1.44; O -2.24 -1.08 1.96; O 1.40 -2.78 -0.65; O 0.89 2.52 -1.73; Ga -0.75 -0.71 3.08; O 2.12 2.06 1.38; O 0.59 -0.12 -3.28", "trapped_electrons'_Kohn–Sham_level_eV": {"r²SCAN": -1.02, "HSE06": -1.71, "DD-PBE0": -2.51, "HISS": -2.33, "HSE06, relaxed": -1.7}, "formation_energy_eV": {"r²SCAN": 4.11, "HSE06": 3.97, "DD-PBE0": 4.01, "HISS": 4.38, "HSE06, relaxed": 3.95}, "a_lower_form_one_hop_away": {"hop": "the vacancy moves", "barrier_in_r²SCAN_eV": 2.43, "formation_energy_eV": {"r²SCAN": 3.86, "HSE06": 3.73, "DD-PBE0": 3.77, "HISS": 4.16, "HSE06, relaxed": 3.73}}}], "level_(+2/0)_from_the_conduction_edge_eV": {"r²SCAN": 0.06, "HSE06": -0.22, "DD-PBE0": -0.59, "HISS": -0.66, "HSE06, relaxed": -0.26}, "that_level_with_the_lower_forms_one_hop_away_eV": {"r²SCAN": 0.55, "HSE06": 0.44, "DD-PBE0": 0.08, "HISS": 0.15, "HSE06, relaxed": 0.41}, "stable_charge_at_the_conduction_edge,_before_any_hop": {"r²SCAN": "+2", "HSE06": "0", "DD-PBE0": "0", "HISS": "0", "HSE06, relaxed": "0"}, "those_methods_agree_on_it": false, "levels_with_every_charge_at_the_chosen_site_eV": {"(+2/+1)": {"r²SCAN": 0.82, "HSE06": 0.49, "DD-PBE0": 0.12, "HISS": -0.05, "HSE06, relaxed": 0.45}, "(+1/0)": {"r²SCAN": -0.69, "HSE06": -0.93, "DD-PBE0": -1.29, "HISS": -1.27, "HSE06, relaxed": -0.96}}, "correlation_energy_U_there,_the_second_electron's_level_less_the_first's_eV": {"r²SCAN": -1.51, "HSE06": -1.42, "DD-PBE0": -1.42, "HISS": -1.22, "HSE06, relaxed": -1.41}, "repeats": [{"method": "Exact exchange with RPA correlation in our DFT code, on r²SCAN's orbitals, with a screening cutoff of 200 eV and at the same k-point and structures. The program warns of so coarse a mesh, but in one InGaZnO₄ cell a 2×2×2 one moved a level and two barriers by under 0.01 eV (about 1% of a barrier). The gap and the edge are G₀W₀'s, on r²SCAN, with a 2×2×2 mesh and a screening cutoff of 100 eV, and the images' correction is r²SCAN's.", "cell's_gap_eV": 2.7, "level_(+2/0)_from_the_conduction_edge_eV": -0.45}], "notes": ["At charge +2, the film doesn't go back once the defect is undone, but in r²SCAN stays 0.49 eV over where it began.", "In HSE06, DD-PBE0, HISS and relaxed HSE06, the other charge is the stable one after that hop."], "note_on_the_runs": "A run of rough relaxations has up to four, with the time of all and the steps of the longest.", "run_times": ["rough r²SCAN relaxations of a search, in our DFT code, 28 runs (167 to 168 atoms): 41 to 715 s each on 8 vCPUs (AMD EPYC, Intel Xeon).", "relaxations with a learned potential, and not DFT, 2 runs (167 atoms): 3 to 6 s each on one shared H100.", "r²SCAN relaxation and single point, in our DFT code, 5 runs (167 to 168 atoms): 162 to 402 s each on 8 vCPUs (AMD EPYC).", "single points in HSE06, DD-PBE0, HISS, with the search for lower states, in our DFT code, 4 runs (167 to 168 atoms): 38 to 125 s each on one H200.", "HSE06 relaxation and single point, in our DFT code, 4 runs (167 to 168 atoms): 21 to 47 s each on one H200.", "rough r²SCAN relaxations of a search, in our DFT code (167 atoms): 359 s on 4 vCPUs (Intel Xeon).", "the molecule O₂ in each method, in our DFT code (2 atoms): 291 s on 8 vCPUs (AMD EPYC).", "r²SCAN force constants by finite differences, in our DFT code (168 atoms): 247 s on 8 vCPUs (AMD EPYC).", "single point with r²SCAN, then GW, in our DFT code (168 atoms): 36 s on one H200.", "single point with r²SCAN, then the RPA, in our DFT code, 2 runs (167 atoms): 90 to 96 s each on one H200.", "single points in r²SCAN, HSE06, DD-PBE0, HISS, with the search for lower states, in our DFT code (168 atoms): 125 s on one H200.", "single points in HSE06, with the search for lower states, in our DFT code (168 atoms): 36 s on one H200."]}